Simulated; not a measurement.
{"film": "amorphous InGaZnO₄ of low density (5.24 g/cm³)", "defect": "an oxygen vacancy", "method": "Plane-wave PAW DFT in VASP 6.6.1, with the potentials In_d, Ga_d_GW, Zn, O and H, at 450 eV, in a periodic amorphous cell of about 72 metal atoms, made self-consistent at the one k-point (¼, ¼, ¼). Each run begins with a rough one in PBEsol, which in a charged cell gives a BRMIX warning, as it starts from neutral atoms. Every run is a single point at a structure that r²SCAN relaxed in our DFT code, in a cell that a learned potential had quenched. A defect's structure is a minimum from a search about one site. It needn't be the lowest there, nor its charge the stable one. The cell has one defect for about 100 O, and a uniform background cancels any charge. Its O are matched to the perfect film's by the least movement, which also names any vacant site, and a distance from the defect is from the nearest of that site and its H. The O K edge is the absorption of X-rays by one O's 1s electron, in the dipole approximation, as the mean of three polarisations. The cell is made self-consistent, without spin, with a whole 1s electron or half of one taken from that O and from the cell, in the meta-GGA r²SCAN or LAK. With that density held, the empty levels are found at four special k-points. A line's energy is its level, plus the cost in total energy of the whole hole in the same functional, plus one constant for each method, which puts crystalline ZnO's highest peak at 537.6 eV, the median of seven published spectra, which span 1.1 eV. Lines are Gaussians, 1 eV wide at half height, and there are no vibrations or excitations of a second electron. Everything is for 528 to 548 eV. The edge is where the cross-section first reaches 0.25 Mb, the mean energy is weighted by it, and a peak is a maximum that stands out by 3% of the highest. An initial-state shift is the depth of r²SCAN's 1s level with no hole, less the mean in the perfect cell. For that, the levels of the half of the atoms that lie furthest from the defect are aligned with the perfect cell's. The O is the hydroxyl's, or at a vacancy the one within 4 Å whose level the vacancy changes most, up or down. It's compared with the O at the same site of the perfect film. A film's spectrum would be the mean over all its O. In, Ga and Zn count as bonded to O within 2.65, 2.35 and 2.5 Å, and to H within 2.45, 2.2 and 2.25, and H to O within 1.3.", "film's_making": "The film is modelled by 8 cubic, periodic and stoichiometric cells of 168 atoms, with no surface and no hydrogen of their own. A learned potential cooled each from a melt, at 10 K/ps from 1,900 to 700 K, in a swollen box that it then released, which left it less dense, with wider voids. r²SCAN relaxed the cells to zero pressure, though a cube keeps a shear stress of about 1 GPa, and aged them: it put a vacancy (neutral, and +2) or a proton at each O, or a hydride beside each metal atom, relaxed, undid that and relaxed again, and kept any form that was over 0.04 eV lower with no O–O or metal–metal bond. A wider search can still find lower ones. A sputtered or ALD film isn't made so, and its structure may differ.", "known_errors": "At three sites in r²SCAN with a whole hole, a 3×3×3 mesh in place of the four k-points changed the cross-section by 1% on average, and moved the edge and peaks by at most 0.1 eV, though a faint peak can come or go. No larger cell was tried, and no second code has repeated a spectrum.", "lab_check": "Six measured peaks of crystalline β-Ga₂O₃, In₂O₃ and Mg(OH)₂ were compared with our nearest ones. On the scale that we had fixed beforehand, from the highest peaks of ZnO and MgO, r²SCAN's with a whole hole were 1.0 eV off on average, or 30% of the peaks' spacing, which misses our bar of 15%. That matched different peaks of MgO, so after seeing the spectra we set the scale here on ZnO alone. On it the miss is 0.5 eV (15%) with a whole hole in either functional, which is no fresh test. Half a hole does as well on the oxides, but gives no separate first peak in the hydroxide. The heights weren't checked, and we found no measured spectrum of a film like these or of a defect.", "series": "O K edges: oxygen vacancies in amorphous InGaZnO₄ of low density (5.24 g/cm³)", "cell": {"name": "cell 3, site 79", "atoms_with_no_defect": "In24 Ga24 Zn24 O96", "side_Å": 13.47, "film's_density_g/cm³": 5.24}, "charge": "0", "metals_about_the_vacant_site_in_the_perfect_film": "In3Zn", "atoms_within_4_Å_of_the_defect_or_described_below,_by_their_numbers_in_this_cell,_xyz_in_Å": "the vacant site: 0.00 0.00 0.00; In 1: -0.82 -1.20 0.16; In 11: 1.23 0.05 1.54; O 146: -2.02 0.19 -0.88; O 80: 1.90 1.68 0.23; O 128: 0.45 -2.51 -0.80; Zn 69: 1.76 1.26 -1.71; In 22: -2.01 1.86 0.48; O 154: -0.78 2.87 -0.91; O 153: -0.60 2.57 1.85; In 6: -1.59 1.27 -2.55; O 97: 0.37 1.14 -3.08; O 78: 2.78 -0.49 -1.75; Zn 52: 0.57 3.26 0.49; O 108: 2.71 -1.55 1.32; In 21: 2.52 -2.24 -0.64; O 75: -2.57 -2.28 0.69; O 121: -3.09 0.62 1.73; O 90: 2.00 0.58 3.35; O 96: -0.79 0.08 3.88", "O": "atom 80", "is": "the most changed O within 4 Å", "neighbours_(and_how_many_O_each_metal_has)": "Zn at 1.87 Å (3 O), Zn at 1.98 Å (4 O), Zn at 2.08 Å (4 O), In at 2.20 Å (3 O)", "from_the_defect_Å": 2.55, "in_the_perfect_film": "Zn at 1.88 Å (4 O), Zn at 2.01 Å (4 O), Zn at 2.09 Å (4 O), In at 2.20 Å (5 O)", "moved_from_there_Å": 0.31, "initial-state_shift_in_r²SCAN_eV": 0.34, "of_which_the_change_from_the_perfect_film_eV": 0.35, "absorption_in_the_perfect_film": {"cross-section_in_Mb_at_every_0.5_eV_from_528_eV": {"r²SCAN, whole hole": "0.00 0.00 0.00 0.00 0.00 0.02 0.07 0.17 0.34 0.56 0.68 0.75 0.81 0.84 0.89 0.96 1.07 1.06 0.92 0.79 0.67 0.55 0.51 0.49 0.48 0.51 0.50 0.47 0.46 0.41 0.37 0.37 0.37 0.34 0.32 0.29 0.28 0.29 0.32 0.37 0.40", "r²SCAN, half a hole": "0.00 0.00 0.00 0.00 0.01 0.05 0.10 0.20 0.37 0.52 0.61 0.64 0.68 0.78 0.92 1.08 1.22 1.24 1.13 1.00 0.87 0.76 0.69 0.63 0.65 0.69 0.64 0.62 0.58 0.51 0.50 0.48 0.44 0.40 0.36 0.33 0.33 0.35 0.39 0.41 0.42", "LAK, whole hole": "0.00 0.00 0.00 0.00 0.01 0.05 0.12 0.24 0.42 0.57 0.61 0.69 0.79 0.88 0.92 0.98 1.03 0.95 0.82 0.71 0.59 0.51 0.49 0.48 0.47 0.50 0.50 0.47 0.44 0.37 0.34 0.37 0.38 0.35 0.31 0.28 0.27 0.29 0.33 0.36 0.39"}, "peaks_in_eV_(and_Mb)": {"r²SCAN, whole hole": "536.2 (1.08)", "r²SCAN, half a hole": "536.3 (1.25), 540.4 (0.69)", "LAK, whole hole": "535.9 (1.03), 540.7 (0.51), 543.8 (0.38)"}, "edge_eV": {"r²SCAN, whole hole": 531.76, "r²SCAN, half a hole": 531.67, "LAK, whole hole": 531.53}, "mean_energy_eV": {"r²SCAN, whole hole": 538.36, "r²SCAN, half a hole": 538.66, "LAK, whole hole": 538.28}}, "absorption_with_the_defect": {"cross-section_in_Mb_at_every_0.5_eV_from_528_eV": {"r²SCAN, whole hole": "0.00 0.00 0.00 0.00 0.00 0.02 0.09 0.18 0.28 0.51 0.82 0.94 0.93 0.86 0.85 0.88 0.85 0.86 0.85 0.76 0.69 0.63 0.56 0.51 0.50 0.51 0.54 0.48 0.38 0.34 0.36 0.38 0.34 0.30 0.30 0.32 0.33 0.34 0.33 0.33 0.36", "r²SCAN, half a hole": "0.00 0.00 0.00 0.00 0.01 0.05 0.10 0.19 0.33 0.53 0.77 0.88 0.85 0.88 0.97 0.99 0.99 1.05 0.99 0.88 0.90 0.89 0.77 0.66 0.63 0.70 0.68 0.56 0.45 0.45 0.49 0.46 0.39 0.36 0.36 0.37 0.38 0.39 0.37 0.39 0.42", "LAK, whole hole": "0.00 0.00 0.00 0.00 0.01 0.05 0.14 0.21 0.33 0.61 0.80 0.85 0.85 0.82 0.85 0.87 0.85 0.85 0.78 0.69 0.64 0.59 0.53 0.49 0.47 0.49 0.52 0.46 0.37 0.33 0.36 0.36 0.32 0.29 0.31 0.32 0.33 0.34 0.33 0.33 0.37"}, "peaks_in_eV_(and_Mb)": {"r²SCAN, whole hole": "533.7 (0.95), 535.5 (0.88), 541.0 (0.54), 543.4 (0.38)", "r²SCAN, half a hole": "533.5 (0.89), 536.6 (1.05), 538.2 (0.91), 540.7 (0.71), 543.0 (0.49)", "LAK, whole hole": "533.8 (0.86), 535.3 (0.87), 540.9 (0.52), 543.3 (0.37)"}, "edge_eV": {"r²SCAN, whole hole": 531.9, "r²SCAN, half a hole": 531.74, "LAK, whole hole": 531.72}, "mean_energy_eV": {"r²SCAN, whole hole": 538.32, "r²SCAN, half a hole": 538.54, "LAK, whole hole": 538.25}}, "change_from_the_perfect_film_eV": {"edge": {"r²SCAN, whole hole": 0.14, "r²SCAN, half a hole": 0.07, "LAK, whole hole": 0.19}, "mean energy": {"r²SCAN, whole hole": -0.04, "r²SCAN, half a hole": -0.11, "LAK, whole hole": -0.03}}, "run_times": ["r²SCAN ground state, with core levels and field gradients, in VASP, 2 runs (167 to 168 atoms): 656 to 925 s each on 16 vCPUs (AMD EPYC, Intel Xeon).", "r²SCAN single point with a core hole, and its absorption at that density, in VASP, 2 runs (167 to 168 atoms): 2,456 to 3,532 s each on 16 vCPUs (AMD EPYC, Intel Xeon).", "r²SCAN single point with half a core hole, and its absorption at that density, in VASP, 2 runs (167 to 168 atoms): 2,585 to 2,921 s each on 16 vCPUs (AMD EPYC).", "LAK single point with a core hole, and its absorption at that density, in VASP, 2 runs (167 to 168 atoms): 2,553 to 2,777 s each on 16 vCPUs (AMD EPYC).", "LAK ground state, with core levels and field gradients, in VASP, 2 runs (167 to 168 atoms): 799 to 912 s each on 16 vCPUs (AMD EPYC, Intel Xeon)."]}